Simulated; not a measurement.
{"formula": "AcNiRuO6", "space_group": "P312", "property": "effective masses", "method": {"name": "r²SCAN+U without spin–orbit coupling or phonons, as the bare bands' conductivity masses, averaged over each edge's carriers at 300 K", "program": "The DFT code and BoltzTraP2 26.3.1"}, "notes": ["A carrier's mass is the harmonic mean over directions.", "The distance to the next band is the least at one k-point, among the states within 0.1 eV of the edge.", "Spin–orbit coupling on its heavy atoms can change the masses markedly.", "The moments are held in their order, which a real crystal may have lost at 300 K. Another order, even of nearly the same energy, can halve or double a heavy mass.", "Values are capped at 50 mₑ. A heavier mass is only rough, and the interpolation's noise can make it far too light.", "These masses can depend strongly on the U, and with the same U two codes differed by a quarter in one of our tests. Real carriers in such a crystal may hop as small polarons, which are left out.", "The remaining notes are on the crystal's structure and ground state.", "The magnetic orders were compared without spin–orbit coupling, which is strong on Ru, and can change which is lowest.", "r²SCAN+U can choose the wrong magnetic order, or give one to a crystal that really has none."], "caution": "Some of these results are doubtful; see the notes after them.", "values": {"electron_mass_mₑ": 13, "electron_masses_by_direction_mₑ": {"in the ab plane": 8.7, "along c": "over 50"}, "electron_density_of_states_mass_mₑ": 14, "effective_density_of_conduction_states_at_300_K_per_cm3": 1.4e+21, "distance_to_the_next_conduction_band_of_its_spin_eV": 0.16, "hole_mass_mₑ": 17, "hole_masses_by_direction_mₑ": {"in the ab plane": 16, "along c": 18}, "hole_density_of_states_mass_mₑ": 18, "effective_density_of_valence_states_at_300_K_per_cm3": 1.9e+21, "distance_to_the_next_valence_band_of_its_spin_eV": 0.06}, "structure": {"cell": {"a": 5.047, "c": 5.38}, "sites": [["Ni", "1a", 0, 0, 0], ["Ac", "1d", "1/3", "2/3", 0.5], ["Ru", "1e", "2/3", "1/3", 0], ["O", "6l", 0.3227, 0.0378, 0.8028]], "relaxed_in": "r²SCAN+U (U = 2.4 eV on Ni)", "starting_structure": "a calculated one from the Alexandria database"}, "ground_state": {"method": "r²SCAN+U", "program": "dft", "energy_above_hull_meV_per_atom": 23, "magnetic_order": "antiferromagnetic"}, "notes_on_the_results": {"notes": ["Electrons: 8.68 mₑ in the ab plane and 290 along c, with a harmonic mean of 12.8. Their density-of-states mass, with all bands and valleys, is 14.4 mₑ. At the edge's own wavevector, the next band of its spin lies 0.33 eV higher. Among the states within 0.1 eV of the edge, that vertical distance falls to about 0.16 eV.", "The gap of these bands, 1.00 eV, is well under HSE06's, 2.25, but HSE06 can overstate the gaps of such compounds, so either may be the nearer.", "The magnetic cell is twice as large as the crystal's primitive cell. That folds the bands, so the next band can be the same one, brought from another wavevector.", "The remaining notes are on the crystal's structure and ground state.", "The crystal has moments on Ru, which has no U, and in our tests on such compounds the gap in r²SCAN+U was typically a third of HSE06's."], "on_the_method": {"known_error": "We have no test on magnets or on bands as narrow as its electrons' and holes', whose masses depend strongly on the functional and the U, and whose real carriers often hop as small polarons."}}, "run_times": {"this_property": ["r²SCAN+U single point with band energies, 5 runs (18 atoms, 256 k-points, spin-polarised): from 40 s (bands at 2 k-points) to 99 s (bands at 320 k-points) on 16 vCPUs, summing to 5.5 min.", "BoltzTraP2, band interpolation and Boltzmann transport (18 atoms, 16 bands, 116 irreducible k-points): 6 s on 4 vCPUs (Intel Xeon).", "Together these used 88 vCPU-minutes."]}}